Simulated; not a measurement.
{"material": "amorphous Si₂₆Ge₂₄Te₂₆Se₂₄", "family": "selector and phase-change alloys", "design": {"base": "Ge", "second": "Te", "second_percent": 26, "third": "Se", "third_percent": 24, "fourth": "Si", "fourth_percent": 26}, "nominal_atomic_percent": {"Ge": 24.0, "Se": 24.0, "Si": 26.0, "Te": 26.0}, "method": "One cell of this glass, which learned potentials quenched from the melt and DFT then relaxed. One cell's values scatter about the glass's. The melts were cooled under a load, which was chosen to bring six trial glasses near their measured densities. So fast a quench leaves more disorder than a real glass has, and the composition may really crystallise or unmix. VASP then calculated the cells in r²SCAN+rVV10 at one k-point, without spin. A cell counts as relaxed if no force is over 0.15 eV/Å. A learned potential proposes how the ions follow a strain or a field, and directions in which it slides are pinned. That can leave one cell's modulus a fifth too high. The moduli are Voigt's averages, an upper bound. Neighbours are counted within 0.4 Å of the sum of their covalent radii but not across four-membered rings, and their means are over the atoms. The mean bond length averages each kind of bond's median. The formation energy is from the elements' crystals and molecules, whose runs had their own cutoff and k-meshes, with no correction. The electrons' responses are plain r²SCAN's. The spectrum is of independent electrons on a finer mesh, with the empty bands raised by HSE06's shift. Tauc's line is fitted where α is 100,000 to 400,000 per cm. The index is at 1550 nm, from that spectrum alone. The index leaves out the defects' absorption, below the Tauc gap or under 0.25 eV in r²SCAN. A nearly gapless cell's index can be a fifth from the others'.", "check_against_measurements": {"summary": "Against measurements on chalcogenide films and glasses, this method's mean error, and its root-mean-square error in a change, were: density 3% low and 4% (32 cases, and 1 with no value); Young's modulus 14% low and 20% (32 cases); index 7% high and 11% (18 cases); dielectric constant κ 4% high and 24% (8 cases, and 2 with no value); Tauc gap 22% low and 29% (27 cases). Over amorphous materials of all sorts, they were 1% high and 2% for 50 bond lengths, and 1% high and 13% for 53 coordination numbers. Between like materials the Tauc gap did no better than predicting no change. There were too few cases to judge dielectric constant κ. No formation energy or thermal conductivity was compared.", "properties": {"density": {"bar": "met", "least_change_taken_as_resolved": "10%"}, "Young's modulus": {"bar": "missed, with an error in a change of 20%, against a bar of 13% and 44% for predicting no change", "least_change_taken_as_resolved": "22%"}, "refractive index": {"bar": "missed, with an error in a change of 11%, against a bar of 3.5% and 22% for predicting no change", "least_change_taken_as_resolved": "13%"}, "mean bond length": {"bar": "missed, with an error in a change of 2.7% among films, against a bar of 2% and 22% for predicting no change", "least_change_taken_as_resolved": "4%"}, "mean coordination number": {"bar": "missed, with an error in a change of 13% (15% among films), against a bar of 10% and 69% for predicting no change", "least_change_taken_as_resolved": "17%"}}, "failed": {"Tauc gap, between like materials": "an error in a change of 29%, against a bar of 9% and 24% for predicting no change"}}, "atoms_in_the_cell": {"Ge": 24, "Se": 24, "Si": 26, "Te": 26}, "density_g_per_cm3": 4.379, "youngs_modulus_gpa": 29.854, "mean_coordination": 2.96, "mean_bond_length_angstrom": 2.477, "formation_energy_ev_per_atom": -0.054, "bulk_modulus_gpa": 21.209, "shear_modulus_gpa": 11.796, "failures": [], "structure_from_the_learned_potential": {"cubic_cell_side_angstrom": 14.336, "positions_angstrom": {"Ge": [[5.819, 7.313, 3.334], [8.129, 10.104, 8.904], [10.896, 13.371, 3.303], [10.757, 0.303, 12.0], [7.974, 7.96, 10.289], [9.744, 11.849, 5.055], [0.724, 5.895, 10.283], [2.464, 12.797, 4.353], [7.562, 10.743, 4.396], [10.628, 10.492, 8.419], [0.229, 9.008, 7.943], [9.328, 7.927, 6.56], [0.21, 1.681, 3.54], [2.517, 13.186, 12.746], [6.545, 5.309, 4.732], [11.367, 7.338, 3.232], [7.95, 7.58, 14.116], [13.381, 6.73, 7.237], [13.831, 13.296, 0.354], [7.635, 5.824, 8.838], [11.008, 6.702, 7.992], [10.021, 0.626, 1.513], [10.852, 9.841, 6.053], [8.014, 9.723, 1.112]], "Se": [[4.306, 11.533, 9.94], [4.007, 4.89, 14.14], [4.245, 1.068, 9.586], [3.454, 5.689, 3.448], [12.16, 8.792, 1.303], [8.036, 1.252, 10.523], [3.03, 1.66, 1.4], [1.673, 12.291, 0.415], [10.951, 12.89, 8.637], [2.511, 11.748, 6.507], [2.467, 7.994, 6.087], [12.389, 2.559, 4.058], [8.963, 4.953, 4.73], [1.234, 0.976, 12.291], [4.775, 13.757, 12.986], [9.94, 1.219, 6.338], [0.537, 4.755, 1.112], [6.811, 2.551, 7.209], [9.821, 7.384, 11.718], [3.907, 7.714, 9.48], [2.039, 7.878, 0.638], [2.504, 4.555, 11.135], [7.218, 1.689, 3.618], [3.911, 4.668, 7.507]], "Si": [[8.473, 2.494, 1.898], [6.242, 2.204, 9.39], [5.628, 3.433, 3.379], [11.585, 7.339, 10.264], [1.619, 8.079, 9.778], [6.193, 4.774, 7.072], [0.202, 13.621, 3.914], [13.902, 14.248, 10.946], [9.508, 13.385, 6.941], [2.231, 11.689, 10.86], [7.323, 13.444, 10.065], [11.647, 0.605, 4.974], [3.546, 9.965, 5.519], [3.742, 2.007, 3.604], [1.23, 9.017, 2.452], [0.947, 2.536, 1.457], [8.896, 4.792, 2.428], [13.493, 10.186, 2.475], [5.101, 13.555, 10.699], [3.979, 5.419, 9.651], [14.141, 1.265, 14.198], [5.794, 4.27, 1.125], [0.784, 8.02, 4.511], [2.624, 5.743, 1.407], [7.098, 6.114, 1.563], [13.031, 12.503, 2.458]], "Te": [[10.191, 11.129, 0.456], [13.036, 6.026, 11.876], [11.685, 1.977, 14.041], [6.563, 11.706, 2.196], [1.444, 9.545, 11.878], [12.608, 12.566, 12.448], [13.534, 9.996, 5.034], [12.508, 1.728, 10.179], [6.158, 7.868, 12.204], [7.146, 2.6, 14.075], [8.402, 11.543, 11.226], [8.555, 8.502, 3.424], [0.17, 4.594, 8.147], [12.624, 9.66, 9.953], [13.43, 13.618, 6.181], [6.165, 4.462, 10.72], [5.911, 9.636, 6.247], [8.757, 13.472, 14.108], [13.77, 5.947, 4.67], [7.064, 13.243, 7.561], [3.235, 10.529, 3.005], [1.933, 2.519, 5.272], [0.798, 12.943, 9.212], [4.728, 14.05, 4.136], [9.845, 4.448, 8.618], [11.058, 5.449, 1.376]]}}, "structure_relaxed_by_dft": {"cubic_cell_side_angstrom": 14.285, "positions_angstrom": {"Ge": [[5.801, 7.353, 3.382], [8.009, 9.986, 8.998], [10.68, 13.264, 3.296], [10.761, 0.511, 11.893], [7.938, 7.861, 10.353], [9.764, 11.714, 5.091], [0.674, 5.822, 10.232], [2.435, 12.819, 4.278], [7.57, 10.808, 4.336], [10.475, 10.224, 8.342], [0.1, 8.914, 7.927], [9.183, 7.493, 6.301], [0.162, 1.704, 3.495], [2.447, 13.135, 12.742], [6.524, 5.354, 4.782], [11.361, 7.426, 3.061], [7.969, 7.557, 14.076], [13.295, 6.61, 7.198], [13.61, 13.361, 0.368], [7.648, 5.7, 8.946], [10.917, 6.496, 7.924], [10.456, 0.791, 1.475], [10.695, 9.553, 5.964], [7.871, 9.81, 0.971]], "Se": [[4.289, 11.408, 9.983], [4.05, 4.848, 14.116], [4.174, 0.969, 9.509], [3.493, 5.59, 3.481], [12.286, 8.726, 1.126], [7.925, 1.248, 10.596], [3.055, 1.684, 1.475], [1.5, 12.294, 0.445], [10.915, 12.601, 8.607], [2.394, 11.64, 6.383], [2.534, 7.956, 5.995], [12.263, 2.519, 4.044], [9.015, 5.076, 4.805], [1.207, 0.983, 12.175], [4.724, 13.704, 12.962], [9.947, 1.116, 6.429], [0.581, 4.795, 1.086], [6.718, 2.522, 7.209], [9.812, 7.345, 11.766], [3.834, 7.729, 9.479], [2.167, 7.887, 0.723], [2.471, 4.52, 11.113], [7.304, 1.751, 3.697], [3.902, 4.728, 7.473]], "Si": [[8.655, 2.502, 1.981], [6.148, 2.176, 9.402], [5.687, 3.439, 3.432], [11.449, 7.234, 10.18], [1.542, 8.032, 9.751], [6.205, 4.771, 7.129], [0.148, 13.605, 3.868], [13.833, 14.182, 10.803], [9.478, 13.218, 6.97], [2.207, 11.588, 10.884], [7.292, 13.371, 10.07], [11.582, 0.502, 4.97], [3.57, 9.939, 5.424], [3.768, 2.064, 3.67], [1.254, 9.061, 2.478], [0.965, 2.567, 1.429], [8.901, 4.857, 2.428], [13.432, 10.171, 2.43], [5.052, 13.464, 10.685], [3.928, 5.426, 9.642], [14.078, 1.354, 14.078], [5.83, 4.301, 1.195], [0.771, 8.053, 4.53], [2.681, 5.715, 1.442], [7.072, 6.182, 1.615], [12.867, 12.469, 2.478]], "Te": [[10.13, 11.127, 0.36], [12.911, 5.896, 11.781], [11.954, 2.464, 13.491], [6.598, 11.883, 2.191], [1.38, 9.451, 11.903], [12.447, 12.628, 12.371], [13.359, 9.968, 5.039], [12.467, 1.521, 9.675], [6.09, 7.685, 12.235], [7.27, 2.685, 14.128], [8.372, 11.454, 11.239], [8.478, 8.556, 3.287], [0.187, 4.494, 8.089], [12.521, 9.545, 9.917], [13.517, 13.732, 6.209], [6.051, 4.405, 10.779], [5.94, 9.737, 6.22], [8.901, 13.594, 14.103], [13.75, 5.948, 4.615], [7.02, 13.191, 7.575], [3.279, 10.597, 2.915], [1.886, 2.518, 5.272], [0.837, 12.805, 9.179], [4.727, 14.069, 4.244], [9.832, 4.246, 8.739], [11.018, 5.482, 1.272]]}}, "run_times": ["melt and quench on a learned NEP in LAMMPS, and an anneal on PET-MAD-S 1.6, 6 runs (100 atoms): 1,034 to 1,222 s each on 4 vCPUs (AMD EPYC, Intel Xeon).", "r²SCAN+rVV10 relaxation in VASP, 6 runs (100 atoms): 442 to 1,194 s each on 16 vCPUs (AMD EPYC, Intel Xeon).", "r²SCAN response to a field in VASP, 4 runs (100 atoms): 940 to 2,595 s each on 16 vCPUs (AMD EPYC, Intel Xeon).", "r²SCAN+rVV10 force constants in VASP, 4 runs (100 atoms): 547 to 782 s each on 16 vCPUs (AMD EPYC, Intel Xeon).", "r²SCAN+rVV10 elastic constants in VASP, 6 runs (100 atoms): 712 to 1,790 s each on 16 vCPUs (AMD EPYC, Intel Xeon).", "HSE06 levels in VASP, 4 runs (100 atoms): 151 to 200 s each on 16 vCPUs (AMD EPYC).", "r²SCAN optical spectrum in VASP, 4 runs (100 atoms): 336 to 923 s each on 16 vCPUs (AMD EPYC, Intel Xeon)."]}